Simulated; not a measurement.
{"formula": "CrMnCo2", "space_group": "P4/mmm", "property": "magnetocrystalline anisotropy and orbital moments", "method": {"name": "r²SCAN with spin–orbit coupling, in the projected form, by second variation, summed by tetrahedra, without the spins' canting", "program": "dft", "known_error": "On 20 ferromagnetic metals in our tests, given their measured structures and orders, it had the measured easy direction for 16 and the anisotropy constant within a factor of two for 10, but another order can reverse its sign. r²SCAN has no unique form for spins that can tilt. On 60 random magnets with small cells, in the DFT code but with smearing, older PAW data and coarser k-meshes, the spin–orbit part in its multicollinear form, which we trust less, differed from the projected form's by a median of 21%, and had the other sign for 6."}, "notes": ["In the calculated order, spins are opposed in all of the Cr–Mn pairs at 2.49 Å and in all of the Co–Cr pairs at 2.61 Å. The real crystal's pattern can be another.", "The anisotropy is for 0 K, and includes the dipolar energy. We haven't tested the orbital moments against measurements.", "The remaining notes are on the crystal's structure and ground state.", "r²SCAN puts the magnetic metals Cr, Fe and Co too low in energy beside many of their compounds, so one that has been made can seem unstable, most of all where that element is among its competing phases.", "r²SCAN can give a metal moments that are too large, or that the real one lacks, and can choose the wrong order."], "values": {"anisotropy_constant_MJ_per_m3": -0.36, "anisotropy_energy_meV_per_magnetic_atom": -0.027, "easy_plane_at_right_angles_to": "c", "direction_is_clear_of_the_k_point_error": true, "field_that_turns_it_out_of_the_plane_T": 1.3, "spin_magnetisation_T": 0.67, "orbital_moments_μB": {"spins along c": {"Cr": -0.015, "Mn": 0.009, "Co": 0.072}, "spins along a": {"Cr": -0.005, "Mn": 0.014, "Co": 0.068}}}, "structure": {"cell": {"a": 3.524, "c": 3.847}, "sites": [["Cr", "1a", 0, 0, 0], ["Mn", "1c", 0.5, 0.5, 0], ["Co", "2e", 0, 0.5, 0.5]], "relaxed_in": "r²SCAN", "starting_structure": "a calculated one from the Alexandria database"}, "ground_state": {"method": "r²SCAN", "program": "dft", "energy_above_hull_meV_per_atom": 140, "magnetic_order": "ferrimagnetic"}, "notes_on_the_results": {"notes": ["Spin–orbit coupling is added to the collinear state by second variation. In r²SCAN the spin moments within atomic spheres are Cr −3.03, Mn 3.17, Co 1.55 μB. The magnetic atoms are taken to be those of Cr, Mn and Co.", "The spins lie in the plane at right angles to c. Along c they cost 0.0267 meV per magnetic atom more, so K = −0.359 MJ/m³, to within about 0.023 from the k-points and how they are summed.", "In meV per magnetic atom, the energy along a less that along c is made of −0.056 from spin–orbit coupling in second variation with smearing, +0.000 from removing the smearing and +0.029 from the dipolar fields between the atoms (without a sample's shape). Half the change in each element's spin–orbit energy is Cr +0.013, Mn −0.031, Co −0.036. That splits what two elements cause together equally between them, and would add up to the first part if second order were exact.", "Orbital moments are means over a site's atoms, projected on orthogonalised (Löwdin) atomic orbitals, in second variation, and positive where parallel to the atom's spin.", "As a magnet it has no easy axis, and so no magnetic hardness.", "The dipolar part is summed over the spin density of the run without spin–orbit coupling. It leaves out each atom's field on itself, taking an atom to be all the points that lie nearest to it. With touching spheres as the atoms, it would be +0.030 meV per magnetic atom, in place of +0.029.", "In its projected form, r²SCAN sees the spin density only along the direction that is being tested, so a tilt of the spins away from that direction has no exchange field. Symmetry lets the spins cant when they lie along some of these directions. The projected form leaves out the energy of that canting, which can exceed the whole anisotropy, and reverse its sign.", "The finest k-mesh has 6,912 points. The directions' energies are summed on it by tetrahedra, which have no smearing but converge more slowly with the k-mesh. The density, the spin and orbital moments and the elements' shares have a Gaussian smearing of 0.1 eV. The PAW data and the cutoff, of 561 eV, are the defaults of the DFT code."]}, "run_times": {"this_property": ["r²SCAN single point (4 atoms, 864 k-points, spin-polarised): 14 s on 4 vCPUs (Intel Xeon).", "NumPy and SciPy, dipolar sum over the spin density: 2 s on 4 vCPUs (Intel Xeon).", "r²SCAN single point with force-theorem magnetic anisotropy, continued from the converged state (4 atoms, 864 k-points, 6,912-point k-mesh for the non-self-consistent bands, spin-polarised): 94 s on 4 vCPUs (Intel Xeon).", "Together these used 7.3 vCPU-minutes."]}}